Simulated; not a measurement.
{"formula": "MgS2O7", "space_group": "P-1", "property": "point defect", "of": {"defect": "interstitial Cu"}, "method": {"name": "r²SCAN supercell at one k-point, searched from several starting structures in PBEsol, corrected for its size, and set against HSE06's band edges", "program": "VASP 6.6.1, with our DFT code for the band edges and the permittivity, and pydefect 0.10.1 for the correction", "known_error": "Twenty-nine levels of Ti to Cu, nearly all in tetrahedral semiconductors, were 0.2 eV from measured ones on average, but both in gaps of over 3.5 eV were 0.8 too high; formation energies were 0.5 eV off for Schottky and Frenkel pairs, nearly all in halides, and a like calculation of neutral oxygen vacancies was 0.8 eV off."}, "notes": ["Charges from +3 to −3 were calculated, in a supercell of 60 atoms whose images lie 9.6 Å apart. There, at one mean-value k-point, away from Γ, VASP relaxed 17 defect structures with PBEsol, and then, with r²SCAN, the best at each charge that the defect held. A relaxation stops, often at its first step in the second functional, once it is predicted to gain under 4 meV more in the first or 8 meV in the second, and that gain is counted. One that runs out of steps may have up to 50 meV left. The size correction (after Kumagai and Oba) uses a static permittivity of 3.8 to 5.1 by axis.", "Each charge's spin was chosen at a k-point that splits degenerate levels, and in PBEsol unless another came close there, so a higher one may be the true one. Only its likeliest places were calculated, so a lower one may have been missed. Only the nearest neighbours are listed, so longer bonds may be left out.", "The remaining notes are on the crystal's structure and ground state.", "The gap in r²SCAN is typically 20 to 30% too narrow, by our tests."], "caution": "Some of these results are doubtful; see the notes after them.", "values": {"stable_charges": null, "transition_levels": null, "formation_energy_with_fermi_level_at_valence_band_top_eV": null, "formation_energy_with_fermi_level_in_mid_gap_eV": null}, "structure": {"cell": {"a": 4.912, "b": 6.978, "c": 8.241, "alpha": 92.39, "beta": 94.72, "gamma": 105.92}, "sites": [["Mg", "1a", 0, 0, 0], ["Mg", "1h", 0.5, 0.5, 0.5], ["S", "2i", 0.0032, 0.6427, 0.2661], ["S", "2i", 0.3689, 0.7506, 0.811], ["O", "2i", 0.0885, 0.8072, 0.1643], ["O", "2i", 0.1597, 0.3208, 0.6034], ["O", "2i", 0.159, 0.8596, 0.8199], ["O", "2i", 0.2175, 0.5245, 0.8624], ["O", "2i", 0.2308, 0.5571, 0.3155], ["O", "2i", 0.3969, 0.1894, 0.0633], ["O", "2i", 0.4464, 0.7294, 0.6469]], "relaxed_in": "r²SCAN", "starting_structure": "a calculated one from the Materials Project"}, "ground_state": {"method": "r²SCAN", "program": "our DFT code", "energy_above_hull_meV_per_atom": 0, "magnetic_order": "none"}, "notes_on_the_results": {"notes": ["The band edges are HSE06's, by our DFT code, 7.9 eV apart. Aligned by the mean electrostatic potential, HSE06's valence-band top lies 0.87 eV below r²SCAN's, and its conduction-band bottom 0.44 eV above r²SCAN's, whose gap is 6.55 eV with the supercell's settings. Unless it is said below, a deep level stays put while those edges move, so its depth changes by that edge's shift.", "The defect's levels aren't settled, since at a charge of +3 a run didn't finish or didn't settle, and at a charge of −3 the whole cell rearranged. Started from the same rearrangement, the perfect supercell gains nothing that matters in PBEsol, so the rearrangement is the defect's own, and reaches too far for this cell.", "The study goes on without counting those runs of the defect, so none of the numbers below is settled. That leaves no calculated state at a charge of +3, though one there may be stable. It may lie far lower, so any formation energy below may be far too high, and any charge beyond those that were calculated is a guess. The perfect crystal itself may gain by the distortion that one of the defect's states sets off. As the Fermi level rises through the gap, the defect's charge goes from +2 to +1, then −1, then −2, then −3. (+2/+1) lies 0.98 eV above the valence-band top and 6.88 eV below the conduction-band bottom. (+1/−1) lies 4.07 eV above the valence-band top and 3.79 eV below the conduction-band bottom. It takes more than one electron at once (negative U), and there the charge 0 lies 0.47 eV higher. (−1/−2) lies 4.80 eV above the valence-band top and 3.07 eV below the conduction-band bottom. (−2/−3) lies 5.07 eV above the valence-band top and 2.79 eV below the conduction-band bottom.", "At a charge of +1, it has 2 O at 1.98 Å. At a charge of +2, with one unpaired electron and 69% of the atoms' spin on one Cu, it has 3 O at 1.96 to 1.98 Å. At a charge of −1, it has 2 O at 2.01 to 2.23 Å and 1 S at 2.09 Å, and one S atom has moved 0.9 Å towards it. At a charge of −2, with one unpaired electron and 83% of the atoms' spin on one Cu, one S and three O, it has 2 O at 1.91 to 2.11 Å and 1 S at 2.14 Å, and 2 O atoms have moved 1.8 to 2.0 Å off their sites. At a charge of −3, it has 1 O at 1.88 Å and 1 S at 2.08 Å, and 2 O atoms have moved 1.8 to 1.9 Å off their sites.", "Formation energy, not settled: 2.50 eV with the Fermi level in mid-gap (−2.41 eV at the valence-band top and −7.01 eV at the conduction-band bottom), under the conditions of growth that favour the defect most, with a chemical potential, counted from the element at 0 K, of −0.55 eV for Cu, in equilibrium with elemental S, solid MgSO₄ from the Materials Project and solid CuMg(SO₄)₂ from OQMD. Where the energy is below zero, the defect would form until it had moved the Fermi level.", "At a charge of 0 the defect can capture an electron from the conduction-band bottom, which frees 4.26 eV. Its luminescence isn't settled, since its levels aren't, so these numbers are only for information. The atoms then rearrange, by 29.7 amu^½ Å in mass-weighted distance, and give 2.19 eV to phonons, so the emission peaks at 2.07 eV. Of that relaxation, 0.52 eV is the correction for the cell's size, mostly for the ions' polarisation beyond it. The motion and its forces are only those within the cell. An atom moves by 1.5 Å or more, so that distance is too long if a like site lies nearer. By the forces that set off that motion, the phonons' mean energy is 74 meV, and so the Huang–Rhys factor is 30. That makes the band 0.95 eV wide at half its height in the cold, and 1.00 eV at 300 K. The two states' parabolas cross 0.49 eV up, which is the classical barrier to capture without light. Any error in HSE06's gap passes into these energies. This capture is at the level (0/−1), 3.60 eV above the valence-band top and 4.26 eV below the conduction-band bottom. That isn't among the levels above, since the state at a charge of 0 misses being stable by 0.47 eV where it comes nearest. In that state, with one unpaired electron and 59% of the atoms' spin on one S and one O, it has 2 O at 1.88 to 1.93 Å.", "At a charge of −2 and −3 at least one starting structure didn't settle, or rearranged the whole cell, and is left out. Where Cu has a partly filled d or f shell, its levels are less sure, since r²SCAN misplaces such a shell.", "These further numbers aren't settled. Another state at a charge of −3 isn't counted, since the whole cell rearranged. If it is counted, then by r²SCAN's own states, at +2, +1, 0, −1, −2 and −3, (−2/−3) lies 3.04 eV below the conduction-band bottom."]}, "run_times": {"this_property": ["Our DFT code, r²SCAN single point (20 atoms, 40 k-points): 12 s on 4 vCPUs (Intel Xeon 6975P-C).", "Our DFT code, HSE06 single point (20 atoms, 24 k-points): 55 s on 16 vCPUs (Intel Xeon).", "Our DFT code, r²SCAN single point with band energies (20 atoms, 72 k-points, bands at 4 k-points): 14 s on 4 vCPUs (AMD EPYC 9R45).", "Our DFT code, r²SCAN DFPT Γ-point phonons, permittivity and Born charges with their ground state (20 atoms, 40 k-points, further k-points of its own for the field's response): 4 s on one H100 GPU.", "pydefect, finite-size charge corrections, 24 runs: 2 to 3 s each on 4 vCPUs, summing to 49 s.", "Its runs, timed or not, include those on the perfect crystal, and any on an element, but not those behind its hull of competing phases."]}}